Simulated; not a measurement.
{"what": "The least recoil energy that knocks Ru off a surface, as in sputtering and in the ion step of plasma atomic layer etching", "surface": "bare Ru(10-10)", "kick": "It's given to the Ru atom, 25° from the outward normal, towards one azimuth that was drawn at random from those with no atom straight ahead.", "series": "Other records change the material, its ending, the modifier, its coverage, the kicked atoms or the angle.", "method": "Born–Oppenheimer molecular dynamics in plane-wave PAW DFT, with r²SCAN in VASP, a cutoff of 400 eV and no dipole correction. It has a shifted 2×2 mesh, Gaussian smearing of 0.2 eV, whose free energy it follows, and the PAW file Ru.", "search": "The kicked atoms are given one common velocity, and the rest start still, at 0 K. Velocity Verlet moves them on VASP's forces, with no thermostat and a time step that keeps each move under about 0.1 Å. As bonds stretch, the electrons are solved again from spin-polarised starts, and a lower state is taken. A trial near the threshold then goes back to about where that state became the lower. The energy that it still gains is added to the outward motion of the kicked atoms and their ligands. A trial ends once the leading atom has turned back, or has come clear, with whatever it carries, by 2.5 Å more than the covalent radii's sum and at least 4 Å, or by 0.8 Å less once it's over the whole slab and pulled by under 0.2 eV/Å. One that does neither in 1.6 ps or 700 steps, or that nears the slab's next image, counts as not leaving. One that is clear counts as leaving if it has energy to spare. That is its kinetic energy along the normal, less the binding that remains and the numerical drift of the total energy, of which a hot molecule, or one with atoms that weren't kicked, is charged only its rise's share. The binding comes from the slab and the fragment calculated apart, each neutral and as it stands. Kicks are tried until one that takes it off and one that doesn't lie within 6%. That assumes that a stronger kick never does less, which can fail where the atom runs into others or can take them with it. Where that seemed likely, a weaker kick was tried too.", "limits": "This is one site and one direction, and counts only the first flight. What leaves is taken to be neutral, and the electrons stay in their lowest state that was found. Their total spin is free to change, which a real flight may be too quick for, and would then cost more. There are no vibrations, which would spread the threshold, and no spin–orbit coupling, which would lower it for a heavy open-shell atom. It isn't the ion energy at which sputtering begins, since an ion passes on only part of its energy, and that has to be turned outwards.", "check_against_measurements": "Three thresholds in r²SCAN were checked against electron-beam damage. A threshold's largest part is the energy to free an atom, which was checked by 24 elements' cohesive energies, without zero-point or spin–orbit terms. In r²SCAN those are a mean of 0.36 eV (6%) off, and the differences between elements 0.51 eV (25%), of which 94% have the right sign. The three thresholds meet the marks that were set beforehand, but those differences miss theirs, of 20%, so a comparison between elemental solids is rough. Ru's own cohesive energy is 6.36 eV, 5.7% under the measured one (Kittel, 2005).", "slab": "Ru₆₄, over 92 Å². The slab was cut from the bulk crystal, with 8 atomic layers. The lowest 2 are held at the bulk's places. Its lattice is r²SCAN+rVV10's, from our DFT code. Its free atoms were relaxed in r²SCAN in VASP, to a largest force of 0.03 eV/Å. The relaxation was local, and in this one cell, so it can miss a reconstruction of the real face.", "threshold_in_r²SCAN": {"eV": 10.8, "between_eV": [10.65, 11.24], "found": "where the spare energy vanishes, by interpolation", "the_Ru_leaves_just_above_it_as": "Ru", "ratio_to_the_frozen_removal_energy": 1.4, "note": "After a kick of 10.65 eV, Ru comes clear, but too slowly along the normal to get away. It then still has 2.5 eV of sideways motion, and wasn't followed further, so it might bounce off, and a kick under this threshold remove it in the end."}, "doubts": ["Some of these results are doubtful; see the notes after them."], "the_kicked_atoms": {"about": "In r²SCAN, before the kick. Bonds are judged by distance, up to 1.25 times the covalent radii's sum, but none is counted between a compound's cations, and only one for an H on a non-metal. Bader's charges scatter by about 0.1 e between like atoms.", "kicked_mass_Da": 101.1, "depth_of_the_Ru_under_the_highest_atom_Å": 0.0, "bonds_to_the_rest_Å": {"Ru–Ru": [2.6, 2.6, 2.6, 2.6, 2.61, 2.61, 2.7, 2.7]}, "Bader_charges_e": {"the_kicked_Ru": -0.05, "mean_of_the_atoms_that_hold_it": {"Ru": -0.01}}, "the_slab's_moment_μB": 8.35}, "frozen_removal_energy": {"about": "The energy to take the kicked atoms far away with every atom frozen, theirs and the slab's, as single points on the r²SCAN structure. The slab and the free atoms are each neutral, and each the lowest that a few starting spins led to. The other methods start from r²SCAN's electronic states, and only rVV10 has long-range dispersion. Nothing relaxes, so it's more than a desorption energy.", "eV": {"r²SCAN": 7.68, "r²SCAN+rVV10": 8.08, "PBEsol": 9.28, "RPBE": 7.13}, "the_methods": "agree that it costs energy", "spread_eV": 2.15, "spread_%_of_r²SCAN's": 28.0, "moments_in_r²SCAN_μB": {"free Ru": 4, "the slab that is left": 8.75}, "note": "The slab that is left has 0.0 μB in PBEsol and 0.0 μB in RPBE."}, "trials_in_r²SCAN": [{"kick_eV": 10.65, "outcome": "Ru comes clear, but would fall back", "after_fs": 292, "steps_calculated": 91, "highest_rise_Å": 4.61, "kinetic_energy_along_the_normal_eV": 0.08, "binding_that_remains_eV": 0.15, "spare_eV": -0.11, "drift_of_the_total_energy_%_of_the_kick": 0.4}, {"kick_eV": 11.24, "outcome": "Ru leaves", "after_fs": 223, "steps_calculated": 77, "highest_rise_Å": 4.75, "kinetic_energy_along_the_normal_eV": 0.63, "binding_that_remains_eV": 0.17, "spare_eV": 0.44, "gained_by_changes_of_spin_state_eV": 0.03, "drift_of_the_total_energy_%_of_the_kick": 0.2}, {"kick_eV": 12.2, "outcome": "Ru leaves", "after_fs": 175, "steps_calculated": 68, "highest_rise_Å": 4.67, "kinetic_energy_along_the_normal_eV": 1.65, "binding_that_remains_eV": 0.18, "spare_eV": 1.44, "gained_by_changes_of_spin_state_eV": 0.03, "drift_of_the_total_energy_%_of_the_kick": 0.3}], "the_slowest_flight_that_left": {"about": "In r²SCAN, after the kick of 11.24 eV. The rise, the kinetic energy and the pull are along the normal, for the centre of mass of the kicked atoms with any ligands that hung on them, less any that have broken away. Their moment is that within the PAW spheres, which hold only part of it.", "columns": ["fs", "rise_Å", "kinetic_energy_eV", "the_cell's_potential_energy_eV", "pull_back_eV_per_Å", "moment_μB"], "rows": [[12.9, 0.53, 8.32, 1.01, 2.31, 1.81], [25.44, 1.01, 7.16, 2.22, 2.63, 2.44], [41.23, 1.56, 5.58, 3.55, 3.05, 2.73], [56.03, 2.01, 4.23, 4.67, 2.84, 2.82], [75.0, 2.51, 2.98, 5.76, 2.26, 2.94], [98.89, 3.02, 1.98, 6.7, 1.61, 3.02], [128.13, 3.53, 1.31, 7.24, 1.05, 3.13], [162.59, 4.03, 0.91, 7.49, 0.6, 3.18], [201.72, 4.51, 0.69, 7.53, 0.33, 3.24]], "hardest_pull_eV_per_Å": 3.18, "at_a_rise_of_Å": 1.41, "as_Ru_comes_clear": {"angle_from_the_normal_deg": 64, "kinetic_energy_of_its_sideways_motion_eV": 2.61, "kinetic_energy_of_the_slab_eV": 0.34, "largest_move_of_an_atom_of_the_slab_Å": 0.16}}, "least_energy_of_a_particle_that_could_give_the_kick": {"about": "By the kinematics of one elastic head-on collision, from the r²SCAN threshold. They hold only for one direct hit from behind the atom, as by an electron that has crossed a thin foil, and aren't thresholds for a plasma's ions.", "an_ion_eV": {"He": 73.5, "Ne": 19.4, "Ar": 13.3, "Kr": 10.9, "Xe": 11.0}, "an_electron_keV": 365.0}, "tests_of_the_method": {"The frozen removal energy in r²SCAN on a shifted 3×4 mesh": {"eV": 7.64, "difference_eV": -0.04, "difference_%": -0.5}}, "structure": {"about": "In Å, with atoms counted from 0.", "cell": [[10.788, 0.0, 0.0], [0.0, 8.504, 0.0], [0.0, 0.0, 21.6]], "symbols": ["Ru", "Ru", "Ru", "Ru", "Ru", "Ru", "Ru", "Ru", "Ru", "Ru", "Ru", "Ru", "Ru", "Ru", "Ru", "Ru", "Ru", "Ru", "Ru", "Ru", "Ru", "Ru", "Ru", "Ru", "Ru", "Ru", "Ru", "Ru", "Ru", "Ru", "Ru", "Ru", "Ru", "Ru", "Ru", "Ru", "Ru", "Ru", "Ru", "Ru", "Ru", "Ru", "Ru", "Ru", "Ru", "Ru", "Ru", "Ru", "Ru", "Ru", "Ru", "Ru", "Ru", "Ru", "Ru", "Ru", "Ru", "Ru", "Ru", "Ru", "Ru", "Ru", "Ru", "Ru"], "positions": [[2.697, 1.063, 2.0], [2.697, 5.315, 2.0], [5.394, 1.063, 2.0], [5.394, 5.315, 2.0], [8.091, 1.063, 2.0], [8.091, 5.315, 2.0], [0.0, 1.063, 2.0], [0.0, 5.315, 2.0], [4.045, 3.189, 2.779], [4.045, 7.441, 2.779], [6.742, 3.189, 2.779], [6.742, 7.441, 2.779], [9.44, 3.189, 2.779], [9.44, 7.441, 2.779], [1.348, 3.189, 2.779], [1.348, 7.441, 2.779], [4.046, 1.062, 4.275], [4.046, 5.314, 4.275], [6.743, 1.062, 4.275], [6.742, 5.314, 4.275], [9.44, 1.062, 4.275], [9.439, 5.314, 4.275], [1.348, 1.062, 4.275], [1.348, 5.314, 4.275], [5.394, 3.187, 5.054], [5.394, 7.439, 5.054], [8.091, 3.192, 5.052], [8.091, 7.443, 5.052], [0.0, 3.188, 5.054], [0.0, 7.439, 5.054], [2.697, 3.192, 5.052], [2.697, 7.443, 5.052], [5.394, 1.064, 6.673], [5.394, 5.316, 6.673], [8.091, 1.066, 6.671], [8.091, 5.317, 6.672], [0.0, 1.064, 6.673], [0.0, 5.316, 6.672], [2.697, 1.066, 6.671], [2.697, 5.317, 6.671], [6.743, 3.191, 7.436], [6.743, 7.443, 7.436], [9.439, 3.191, 7.436], [9.439, 7.443, 7.436], [1.349, 3.191, 7.436], [1.349, 7.443, 7.436], [4.045, 3.191, 7.436], [4.045, 7.442, 7.436], [6.742, 1.068, 8.981], [6.742, 5.32, 8.981], [9.44, 1.068, 8.981], [9.44, 5.32, 8.981], [1.348, 1.068, 8.981], [1.348, 5.32, 8.981], [4.046, 1.068, 8.981], [4.046, 5.32, 8.981], [8.091, 3.198, 9.663], [8.091, 7.45, 9.663], [0.0, 3.191, 9.665], [0.0, 7.443, 9.664], [2.697, 3.2, 9.663], [2.697, 7.451, 9.663], [5.394, 3.19, 9.664], [5.394, 7.442, 9.664]], "held_atoms": [0, 1, 2, 3, 4, 5, 6, 7, 8, 9, 10, 11, 12, 13, 14, 15], "kicked_atoms": [56], "direction_of_the_kick": [-0.129, -0.403, 0.906], "moves_of_over_0.2_Å_by_the_end_of_the_trial_at_11.24_eV": {"Ru 56": [-1.44, -4.44, 4.75]}}, "notes_on_the_results": {"doubts": ["r²SCAN gives this metal's slab magnetic moments, which the real one probably lacks."]}, "run_times": ["r²SCAN relaxation in VASP (64 atoms): 2,060 s on 32 vCPUs (AMD EPYC).", "single point in VASP (r²SCAN), 7 runs (63 to 64 atoms): 462 to 1,889 s each on 32 vCPUs (AMD EPYC, Intel Xeon).", "single points of a free atom or molecule in VASP, in several spin states (r²SCAN) (1 atoms): 631 s on 16 vCPUs (AMD EPYC).", "a leg of a r²SCAN trajectory in VASP, 19 runs (64 atoms): 2,554 to 9,323 s each on 32 vCPUs (AMD EPYC, Intel Xeon).", "single points in VASP (r²SCAN, r²SCAN+rVV10, PBEsol, RPBE), 2 runs (63 to 64 atoms): 1,048 to 1,097 s each on 32 vCPUs (AMD EPYC).", "single points of a free atom or molecule in VASP, in several spin states (r²SCAN, r²SCAN+rVV10, PBEsol, RPBE) (1 atoms): 620 s on 16 vCPUs (AMD EPYC).", "r²SCAN single point in VASP, with Bader's charges by critic2 (64 atoms): 716 s on 32 vCPUs (AMD EPYC)."]}